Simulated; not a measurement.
{"formula": "BaGdAuSe3", "space_group": "Cmcm", "property": "effective masses", "method": {"name": "r²SCAN+rVV10 without spin–orbit coupling or phonons, as the bare bands' conductivity masses, averaged over each edge's carriers at 300 K", "program": "The DFT code and BoltzTraP2 26.3.1", "known_error": "We have no test on magnets, whose masses depend strongly on the functional."}, "notes": ["A carrier's mass is the harmonic mean over directions.", "The distance to the next band is the least at one k-point, among the states within 0.1 eV of the edge.", "Spin–orbit coupling on its heavy atoms can change the masses markedly.", "The moments are held in their order, which a real crystal may have lost at 300 K. Another order, even of nearly the same energy, can halve or double a heavy mass.", "The remaining notes are on the crystal's structure and ground state.", "The gap in r²SCAN+rVV10 is typically 20 to 30% too narrow, by our tests.", "r²SCAN+rVV10 can choose the wrong magnetic order, or give one to a crystal that really has none."], "values": {"electron_mass_mₑ": 1.1, "electron_masses_by_direction_mₑ": {"along a": 0.61, "along c": 1.6, "along b": 2.1}, "electron_density_of_states_mass_mₑ": 1.4, "effective_density_of_conduction_states_at_300_K_per_cm3": 4.3e+19, "distance_to_the_next_conduction_band_of_its_spin_eV": 0.01, "hole_mass_mₑ": 0.62, "hole_masses_by_direction_mₑ": {"along a": 0.32, "along c": 1.1, "along b": 1.4}, "hole_density_of_states_mass_mₑ": 0.71, "effective_density_of_valence_states_at_300_K_per_cm3": 1.5e+19, "distance_to_the_next_valence_band_of_its_spin_eV": 0.05}, "structure": {"cell": {"a": 4.235, "b": 14.117, "c": 10.712}, "sites": [["Ba", "4c", 0, 0.2484, 0.25], ["Gd", "4a", 0, 0, 0], ["Au", "4c", 0, 0.5356, 0.25], ["Se", "4c", 0, 0.9208, 0.25], ["Se", "8f", 0, 0.3607, 0.5507]], "relaxed_in": "r²SCAN+rVV10", "starting_structure": "a measured one from the Crystallography Open Database"}, "ground_state": {"method": "r²SCAN+rVV10", "program": "dft", "energy_above_hull_meV_per_atom": 3, "magnetic_order": "antiferromagnetic"}, "notes_on_the_results": {"notes": ["The magnetic cell is twice as large as the crystal's primitive cell. That folds the bands, so the next band can be the same one, brought from another wavevector."]}, "run_times": {"this_property": ["r²SCAN+rVV10 single point with band energies, 7 runs (24 atoms, 72 k-points, spin-polarised): from 43 s (bands at 1 k-point) to 4.5 min (bands at 320 k-points) on 16 vCPUs (AMD EPYC), summing to 19 min.", "BoltzTraP2, band interpolation and Boltzmann transport (24 atoms, 32 bands, 618 irreducible k-points): 23 s on 4 vCPUs (Intel Xeon).", "Together these used 5.1 vCPU-hours."]}}